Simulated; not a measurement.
{"formula": "Hf3Fe2Pd2As4", "space_group": "Pm", "property": "band gap", "method": {"name": "HSE06, without phonons or spin–orbit coupling", "program": "dft", "known_error": "In our tests HSE06 closed several narrow gaps, of up to 0.3 eV, and an optical one of 0.75 eV. A zero can also be false where the real crystal has a lower symmetry."}, "notes": ["The run keeps the crystal's symmetry, so it could miss a gap that needs orbitals or charges to order.", "The remaining notes are on the crystal's structure and ground state.", "r²SCAN puts the magnetic metals Cr, Fe and Co too low in energy beside many of their compounds, so one that has been made can seem unstable, most of all where that element is among its competing phases.", "r²SCAN can give a metal moments that are too large, or that the real one lacks, and can choose the wrong order."], "values": {"band_gap_eV": 0.0}, "structure": {"cell": {"a": 6.562, "b": 3.822, "c": 7.572, "beta": 88.61}, "sites": [["Hf", "1a", 0, 0, 0], ["Hf", "1a", 0.494, 0, 0.8637], ["Hf", "1b", 0.5859, 0.5, 0.4977], ["Fe", "1a", 0.4369, 0, 0.22], ["Fe", "1b", 0.6545, 0.5, 0.1349], ["Pd", "1a", 0.9008, 0, 0.6182], ["Pd", "1b", 0.202, 0.5, 0.7435], ["As", "1a", 0.2936, 0, 0.5287], ["As", "1a", 0.8076, 0, 0.3027], ["As", "1b", 0.2744, 0.5, 0.082], ["As", "1b", 0.7853, 0.5, 0.8241]], "relaxed_in": "r²SCAN", "starting_structure": "a calculated one from the Open Quantum Materials Database"}, "ground_state": {"method": "r²SCAN", "program": "dft", "energy_above_hull_meV_per_atom": 40, "band_gap_eV": 0.0, "band_gap_with_spin_orbit_eV": 0.0, "magnetic_order": "ferromagnetic"}, "notes_on_the_results": {"notes": ["Neither spin has a gap at the Fermi level in HSE06."]}, "run_times": {"this_property": ["HSE06 single point with band energies (11 atoms, 105 k-points, bands at 17 k-points, spin-polarised): 2.5 min on 16 vCPUs (AMD EPYC).", "HSE06 single point (11 atoms, 105 k-points, spin-polarised): 78 s on 16 vCPUs (AMD EPYC).", "Together these used 60 vCPU-minutes."]}}